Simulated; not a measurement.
{"defect": "a vacancy of O", "passivant": "H and NH₂", "place": "0.8 Å into the Si from interface 1, Si(001) under SiO₂", "stack": "SiO₂ on Si(001) (model 2)", "series": ["the passivants of one O vacancy (at O238, a vacancy of O) in a stack of SiO₂ on Si(001) (model 2), by the passivant"], "model": "The clean cell has 257 atoms and is 12.2 × 12.2 Å in the plane. It repeats 18 Å of Si and 12 Å of amorphous SiO₂, with no vacuum. In the plane the Si has r²SCAN's lattice constant (a = 5.444 Å). The film is one small, fully bonded network of about 2.2 g/cm³, which stands in for the glass. The channel's atoms with one, two and three bonds to O number 5, 4 and 3 at interface 1, and 3, 4 and 5 at interface 2. The cell is one of 48 networks that were annealed by switching bonds under a model of springs, with six H atoms on chosen sorts of site. The learned potential PET-MAD relaxed the lowest, and r²SCAN chose among eight for a low energy, a clean gap, a small field in the channel and a usual density. The cell was aged until 47 anneals and pushes with PET-MAD proposed nothing that r²SCAN put 0.01 eV lower. r²SCAN then relaxed its atoms and its period. A real interface has many local structures, and this is only one.", "method": "Plane-wave PAW DFT in our DFT code, with waves that fade out about a cutoff of 510 eV and end at 561, the one k-point (¼, ¼, ¼) and 0.01 eV of Gaussian smearing. The meta-GGA r²SCAN and the screened hybrid HSE06 each relaxed all the atoms, at a fixed lattice. The learned potential PET-MAD, which knows no charge, relaxed 46 starts of the bare defect and 74 with the passivant, and proposed their forms. Rough neutral single points, and then the relaxed states' orbitals, suggested which charges could be stable with the Fermi level between about -1.6 and 2.7 eV on HSE06's scale below. No charge past ±4 was tried, nor past ±2 in a cell that differs from the clean one only by an O atom or an added H. r²SCAN relaxed the likeliest forms, and any that were built by rule, with the charge +2, +1, 0, −1 or −2 when bare and +2, +1, 0, −1 or −2 with the passivant. In each charge that the bare defect or the passivated one held, it also relaxed any new form among the lowest two that another learned potential found from those forms and 32 or more distortions. For the bare and the passivated defect that search had two rounds, whose starts and forms are counted together, repeats included. The second had more and other distortions, and handed up to twice as many forms to r²SCAN. HSE06 relaxed the lowest of them, and further starts. Each charge's lowest state was then solved again with a free spin and a search for lower electronic states. A charge counts only if it stays at the defect, and its periodic images are removed by this study's own solution of Komsa and Pasquarello's model for layered dielectrics. The single points are only of the charges that HSE06 holds. So small a cell can't show a shallow level. A layer's band edges are calculated apart, in the same functional on a k-mesh, and lined up by the potential at its inner atoms. They are the bulk material's, and lack a thin layer's confinement, though a monolayer's are those of the lone sheet. A crystal's have r²SCAN's shift from spin–orbit coupling, which nothing else has, and a glass's lie in the tails of its bands. No energy has vibrations or temperature.", "known_errors": "Against 10 measured activation energies of H₂'s reaction with dangling bonds and of the H's loss, with zero-point terms, HSE06 was 0.35 eV off on average (16% of their size). That missed our marks, but beat predicting no change between like cases. The others' mean misses were: HISS 0.36 eV (17%), r²SCAN 0.39 eV (18%). At the Si and Ge of a channel, its barriers counted from H₂ in the gas were on average 0.33 eV too low (21%), and its energies to free an H atom 0.48 eV too high (18%). Some of the measured barriers count from H₂ dissolved in the oxide, which could move that first error by 0.1 eV (6%) either way. Those are all in Si, SiGe, SiC or SiO₂, and no other material's, passivant's or step's energy was checked. r²SCAN's anharmonic X–H stretches were on average 2.6% from 12 measured ones, some of them on free surfaces. That failed our check, as it did no better between like cases than predicting no change. Against 10 measured levels of dangling bonds at Si and SiC under SiO₂, HSE06 was 0.58 eV off on average (28% of the gap). That failed our check, as it did no better between like cases than predicting no change. On Si its +1/0 levels were on average 0.31 eV too low (28%), and its 0/−1 levels 0.13 eV too high (12%). On SiC those of a C adatom over a second-layer C, which may not be the measured centre, were 2.01 eV too high (62%). Against 46 measured levels of main-group defects in bulk crystals, placed in the middle of such stacks' channels, HSE06 gave a value for 43, and was 0.13 eV off on average (7% of the gap). That missed our marks, but beat predicting no change between like cases. Against 24 measured levels of transition metals placed likewise, HSE06 was 0.18 eV off on average (13% of the gap). That passed our check. Against 9 measured levels in insulators, which are less surely assigned, HSE06 gave a value for 7, and was 0.54 eV off on average (8% of the insulator's calculated gap), mostly too low. That missed our marks, but beat predicting no change between like cases. Against 36 measured valence offsets at insulators, HSE06 was 0.73 eV off on average (36% of their size), mostly too low. That missed our marks, but beat predicting no change between like cases. HSE06's isotropic hyperfine couplings were a median of 22% from 9 measured ones. That missed our marks, but beat predicting no change between like cases. This stack's HSE06 barrier for holes from Si into amorphous SiO₂, as a mean over its interfaces, is 0.73 eV (16%) under the median of 4 laboratories' measurements. This stack's HSE06 barrier for electrons from the valence edge of Si into amorphous SiO₂, as a mean over its interfaces, is 0.51 eV (12%) under the median of 2 laboratories' measurements. A 4×4 k-mesh moved r²SCAN's formation energies of seven defects by up to 0.03 eV (about 1%) in a stack on Si that is 12 Å wide, and a Si vacancy's by 0.18 eV (about 5%) in one of 11 Å. The search for forms had one round unless the method says two, and it can miss a lower one, above all in a glass. After one round, a harder search put some charge over 0.1 eV lower in r²SCAN in 18 of 70 random defects, by 0.55 eV on average (19% of those formation energies) and up to 1.3. After two, a third round did so in 8 of 50 others, by 0.47 eV on average (23% of those formation energies) and up to 1.0. A state with fewer than two unpaired electrons had our DFT code's light search for lower electronic states, and its standard one lowered none of 180 such states. In 139 defects, VASP's r²SCAN levels on the same structures differed by 0.02 eV on average (0.8% of the first layer's HSE06 gap). In 73 cases drawn at random, a wider search from another seed found a passivated form over 0.1 eV lower in r²SCAN for 21, by up to 3.44 eV (74% of its binding energy). In 69 cases, VASP's r²SCAN binding energy on the same structures differed by 0.03 eV on average (0.5%).", "notes": ["In each charge the search preferred forms in which each group stays whole. One with other bonds can be lower.", "Bare: Other charges were tried only in r²SCAN, which gave none that HSE06 took up. This cell can't show a shallow level."], "conventions": "Edges, levels and orbitals count from each functional's own valence edge of Si, where that layer comes nearest to the bare defect. A built-in field makes that edge vary with depth, which moves any energy that changes the charge. A binding energy is what it takes to remove the passivant, and a reaction energy is negative where passivation gives energy off. An energy at an edge or at mid-gap has the Fermi level there in Si, and each defect in its lowest held charge. Atoms keep their numbers in the clean stack, added ones follow those, and z runs across the layers. Each near atom is at its periodic image nearest the defect, so a bond may cross the cell's edge. An IAO charge is an atom's charge in our DFT code's intrinsic atomic orbitals.", "band_edges_eV": {"HSE06": {"Si": {"valence": 0.0, "conduction": 1.13}, "amorphous SiO₂": {"valence": -3.76, "conduction": 3.71}}, "HISS": {"Si": {"valence": 0.0, "conduction": 1.41}, "amorphous SiO₂": {"valence": -4.24, "conduction": 4.3}}, "TASK": {"Si": {"valence": 0.0, "conduction": 1.0}, "amorphous SiO₂": {"valence": -3.48, "conduction": 5.02}}, "r²SCAN": {"Si": {"valence": 0.0, "conduction": 0.76}, "amorphous SiO₂": {"valence": -3.16, "conduction": 3.2}}, "G₀W₀ from HSE06, in the bulk crystal, on HSE06's scale, with no like correction to the defect's levels": {"known_error": "G₀W₀'s edges aren't shown to be better than the hybrids'. It has no vertex terms or vibrations, its gap of Si is 1.41 eV, or 26% over the 1.12 measured at room temperature, and a start from r²SCAN made seven crystals' gaps 6 to 15% narrower.", "Si": {"valence": -0.55, "conduction": 0.86}}}, "binding_energy_eV": {"against a free H atom and a free NH₂ radical": {"with both in charge 0": {"HSE06": 4.45, "HISS": 4.57, "r²SCAN": 4.68}, "at the valence edge": {"HSE06": 4.9, "HISS": 5.33, "r²SCAN": 4.68}, "at mid-gap": {"HSE06": 4.45, "HISS": 4.57, "r²SCAN": 4.68}, "at the conduction edge": {"HSE06": 4.45, "HISS": 4.57, "r²SCAN": 4.68}}}, "reaction_energy_at_mid-gap_eV": {"exchanging atoms with H₂ molecules and N₂ molecules": {"HSE06": -0.7, "HISS": -0.95, "r²SCAN": -0.86}, "from NH₃": {"HSE06": 0.41, "HISS": 0.27, "r²SCAN": 0.13}}, "effect on the gap of Si": {"bare, it is neutral across the gap; with the passivant, it has a deep level in the gap": ["HSE06", "HISS"], "bare, it is neutral across the gap; with the passivant, it is neutral across the gap": ["TASK", "r²SCAN"]}, "lowest_held_charges_as_the_Fermi_level_rises_through_that_gap": {"bare": {"HSE06": ["0"], "HISS": ["0"], "TASK": ["0"], "r²SCAN": ["0"]}, "passivated": {"HSE06": ["+2", "0"], "HISS": ["+2", "+1", "0"], "TASK": ["0"], "r²SCAN": ["0"]}}, "charge_transition_levels_eV": {"bare": "No deep level was found.", "passivated": {"+2/+1, which are never the lowest together in HSE06": {"HSE06": 0.27, "HISS": 0.38, "TASK": 0.13, "r²SCAN": 0.04}, "+2/0": {"HSE06": 0.23, "HISS": 0.38, "TASK": -0.16, "r²SCAN": -0.04}, "+1/0, which are never the lowest together in HSE06": {"HSE06": 0.18, "HISS": 0.38, "TASK": -0.44, "r²SCAN": -0.13}}}, "agreement_of_the_functionals": {"spread_of_the_binding_energy_at_mid-gap": "0.23 eV, or 5% of HSE06's binding energy", "all_give_the_reaction_with_the_elements_one_sign": true}, "bare_at_mid-gap_in_HSE06": [{"charge": "0", "net_spin_moment_mu_B": 0, "atoms": [{"atom": "Si5", "bonds_angstrom": {"O226": 1.641, "Si111": 2.443, "Si128": 2.445, "Si120": 2.478}, "bond_angles_degrees": [98.3, 110.1, 110.7, 111.8, 112.5, 112.8], "iao_charge": 0.57, "iao_charge_in_the_clean_stack": 1.03}, {"atom": "Si128", "bonds_angstrom": {"Si131": 2.334, "Si119": 2.346, "Si114": 2.385, "Si5": 2.445}, "bond_angles_degrees": [94.9, 98.4, 105.4, 108.9, 113.0, 136.3], "iao_charge": -0.15, "iao_charge_in_the_clean_stack": 0.49}], "distances_across_the_defect_angstrom": {"Si5–Si128": 2.45}, "new_bonds_angstrom": {"Si5–Si128": 2.45}, "largest_move_of_a_host_atom_angstrom": {"within 5 Å": 0.74, "beyond": 0.49}, "included_correction_for_periodic_images_eV": 0.0}], "passivated_in_HSE06": [{"charge": "+2", "net_spin_moment_mu_B": 0, "atoms": [{"atom": "H258", "bonds_angstrom": {"Si5": 1.619, "Si120": 1.672}, "bond_angles_degrees": [150.9], "iao_charge": -0.16}, {"atom": "N259", "bonds_angstrom": {"H260": 1.022, "H261": 1.024, "Si131": 1.848, "Si128": 1.852}, "bond_angles_degrees": [104.5, 105.0, 109.1, 110.5, 111.6, 115.6], "iao_charge": -0.8}, {"atom": "H260", "bonds_angstrom": {"N259": 1.022}, "iao_charge": 0.34}, {"atom": "H261", "bonds_angstrom": {"N259": 1.024}, "iao_charge": 0.35}, {"atom": "Si5", "bonds_angstrom": {"H258": 1.619, "O226": 1.626, "Si111": 2.338, "Si128": 2.363}, "bond_angles_degrees": [93.3, 107.0, 107.4, 111.9, 113.4, 123.4], "iao_charge": 0.76, "iao_charge_in_the_clean_stack": 1.03}, {"atom": "Si128", "bonds_angstrom": {"N259": 1.852, "Si119": 2.338, "Si114": 2.358, "Si5": 2.363}, "bond_angles_degrees": [101.1, 103.0, 105.0, 110.0, 115.8, 120.3], "iao_charge": 0.3, "iao_charge_in_the_clean_stack": 0.49}, {"atom": "Si120", "bonds_angstrom": {"O256": 1.64, "H258": 1.672, "Si109": 2.334, "Si107": 2.337}, "bond_angles_degrees": [95.0, 96.6, 112.6, 113.8, 114.7, 120.4], "iao_charge": 0.79, "iao_charge_in_the_clean_stack": 0.48}, {"atom": "Si131", "bonds_angstrom": {"O221": 1.598, "O191": 1.6, "N259": 1.848, "Si123": 2.42}, "bond_angles_degrees": [97.1, 99.8, 107.8, 112.3, 118.5, 119.0], "iao_charge": 1.37, "iao_charge_in_the_clean_stack": 1.05}], "distances_across_the_defect_angstrom": {"Si5–Si128": 2.36}, "new_bonds_angstrom": {"Si5–Si128": 2.36, "Si5–H258": 1.62, "Si120–H258": 1.67, "Si128–N259": 1.85, "Si131–N259": 1.85, "N259–H260": 1.02, "N259–H261": 1.02}, "broken_bonds_angstrom": {"Si5–Si120": 3.19, "Si128–Si131": 3.13}, "largest_move_of_a_host_atom_angstrom": {"within 5 Å": 1.05, "beyond": 0.85}, "localised_orbitals": [{"eV": 0.57, "spin": "both", "filling": 0.0, "share_on_the_near_atoms": 0.61, "largest_shares": {"Si5": 0.15, "H258": 0.09, "Si120": 0.08, "Si128": 0.07}}], "included_correction_for_periodic_images_eV": 0.31}, {"charge": "+1", "net_spin_moment_mu_B": 1, "atoms": [{"atom": "H258", "bonds_angstrom": {"Si120": 1.476}, "iao_charge": -0.12}, {"atom": "N259", "bonds_angstrom": {"H260": 1.022, "H261": 1.023, "Si131": 1.84, "Si128": 1.857}, "bond_angles_degrees": [104.8, 105.8, 109.3, 109.8, 110.5, 115.9], "iao_charge": -0.8}, {"atom": "H260", "bonds_angstrom": {"N259": 1.022}, "iao_charge": 0.34}, {"atom": "H261", "bonds_angstrom": {"N259": 1.023}, "iao_charge": 0.35}, {"atom": "Si5", "bonds_angstrom": {"O226": 1.654, "Si111": 2.313, "Si128": 2.341}, "bond_angles_degrees": [104.9, 108.6, 119.6], "iao_charge": 0.51, "iao_charge_in_the_clean_stack": 1.03}, {"atom": "Si128", "bonds_angstrom": {"N259": 1.857, "Si114": 2.333, "Si119": 2.335, "Si5": 2.341}, "bond_angles_degrees": [103.5, 104.3, 105.1, 108.2, 115.1, 119.7], "iao_charge": 0.31, "iao_charge_in_the_clean_stack": 0.49}, {"atom": "Si120", "bonds_angstrom": {"H258": 1.476, "O256": 1.662, "Si109": 2.361, "Si107": 2.367}, "bond_angles_degrees": [98.2, 109.4, 111.0, 111.7, 112.7, 113.5], "iao_charge": 0.65, "iao_charge_in_the_clean_stack": 0.48}, {"atom": "Si131", "bonds_angstrom": {"O221": 1.597, "O191": 1.605, "N259": 1.84, "Si123": 2.419}, "bond_angles_degrees": [97.3, 100.5, 106.9, 112.1, 118.0, 119.6], "iao_charge": 1.36, "iao_charge_in_the_clean_stack": 1.05}], "distances_across_the_defect_angstrom": {"Si5–Si128": 2.34}, "new_bonds_angstrom": {"Si5–Si128": 2.34, "Si120–H258": 1.48, "Si128–N259": 1.86, "Si131–N259": 1.84, "N259–H260": 1.02, "N259–H261": 1.02}, "broken_bonds_angstrom": {"Si5–Si120": 3.0, "Si128–Si131": 3.13}, "largest_move_of_a_host_atom_angstrom": {"within 5 Å": 1.05, "beyond": 0.83}, "hirshfeld_spins": {"Si5": 0.4, "Si120": 0.09, "Si111": 0.07}, "hyperfine_couplings_MHz": [{"atom": "Si5", "isotope": "Si-29", "isotropic": -303.0, "principal_values": [-415.7, -248.0, -245.2]}, {"atom": "Si120", "isotope": "Si-29", "isotropic": -136.1, "principal_values": [-139.4, -136.6, -132.3]}, {"atom": "H258", "isotope": "H-1", "isotropic": 58.2, "principal_values": [50.8, 55.2, 68.7]}, {"atom": "Si127", "isotope": "Si-29", "isotropic": -26.9, "principal_values": [-37.8, -22.2, -20.6]}], "localised_orbitals": [{"eV": -0.37, "spin": "up", "filling": 1.0, "share_on_the_near_atoms": 0.55, "largest_shares": {"Si5": 0.28, "Si111": 0.07, "H258": 0.06, "Si127": 0.05}}, {"eV": 0.89, "spin": "down", "filling": 0.0, "share_on_the_near_atoms": 0.59, "largest_shares": {"Si5": 0.26, "Si111": 0.06, "Si128": 0.06, "H258": 0.06}}], "included_correction_for_periodic_images_eV": 0.11}, {"charge": "0", "net_spin_moment_mu_B": 0, "atoms": [{"atom": "H258", "bonds_angstrom": {"Si5": 1.521}, "iao_charge": -0.19}, {"atom": "N259", "bonds_angstrom": {"H261": 1.012, "H260": 1.012, "Si128": 1.751}, "bond_angles_degrees": [106.1, 113.9, 116.8], "iao_charge": -0.89}, {"atom": "H260", "bonds_angstrom": {"N259": 1.012}, "iao_charge": 0.32}, {"atom": "H261", "bonds_angstrom": {"N259": 1.012}, "iao_charge": 0.31}, {"atom": "Si5", "bonds_angstrom": {"H258": 1.521, "O226": 1.648, "Si111": 2.399, "Si120": 2.4}, "bond_angles_degrees": [92.1, 95.1, 100.8, 117.6, 117.7, 121.5], "iao_charge": 0.65, "iao_charge_in_the_clean_stack": 1.03}, {"atom": "Si128", "bonds_angstrom": {"N259": 1.751, "Si131": 2.307, "Si119": 2.335, "Si114": 2.343}, "bond_angles_degrees": [103.3, 104.0, 108.3, 110.5, 114.0, 116.7], "iao_charge": 0.36, "iao_charge_in_the_clean_stack": 0.49}], "distances_across_the_defect_angstrom": {"Si5–Si128": 4.0}, "new_bonds_angstrom": {"Si5–H258": 1.52, "Si128–N259": 1.75, "N259–H260": 1.01, "N259–H261": 1.01}, "largest_move_of_a_host_atom_angstrom": {"within 5 Å": 0.8, "beyond": 0.27}, "included_correction_for_periodic_images_eV": 0.0, "near_atoms_angstrom": {"N259": [0.34, -0.82, 0.02], "H261": [1.0, -0.34, 0.62], "H260": [-0.47, -1.02, 0.59], "O226": [-0.74, 1.33, 0.82], "Si5": [-0.7, 1.45, -0.82], "Si128": [0.95, -2.2, -0.87], "Si111": [1.44, 1.78, -1.86], "H258": [-1.08, 2.91, -1.01], "Si153": [-1.74, 2.06, 1.85], "Si120": [-2.56, 0.57, -2.05], "Si119": [-0.93, -2.96, -2.03], "O202": [1.69, 1.34, 3.11], "Si114": [2.81, -1.6, -2.15], "Si127": [3.49, 1.64, -0.55], "O254": [3.26, 1.9, 1.06], "Si131": [1.79, -3.72, 0.65], "O191": [0.78, -3.68, 1.93], "O211": [-1.99, 3.58, 1.4], "O183": [-2.77, -3.22, 0.81], "Si101": [0.88, 3.77, -3.09], "Si107": [-2.83, 2.6, -3.21], "Si157": [-1.4, 5.07, 1.57], "Si117": [-3.42, 4.39, -1.7], "Si112": [0.25, 5.73, -1.83], "Si147": [-1.8, 5.84, -0.6]}}], "hydrogen's_vibrations_in_r²SCAN": {"charge": "0", "stretches_with_only_that_bond's_atoms_moving_per_cm": [{"bond": "Si5–H258", "length_angstrom": 1.514, "with_H": {"harmonic": 2013, "anharmonic_fundamental": 1932}, "with_D": {"harmonic": 1449, "anharmonic_fundamental": 1406}}, {"bond": "N259–H261", "length_angstrom": 1.014, "with_H": {"harmonic": 3523, "anharmonic_fundamental": 3376}, "with_D": {"harmonic": 2574, "anharmonic_fundamental": 2495}}]}, "higher_forms_with_the_passivant": {"charge +2": {"HSE06": [{"eV_higher": 0.21, "net_spin_moment_mu_B": 0, "new_bonds_angstrom": {"Si5–N259": 1.89, "Si117–H258": 1.67, "Si128–N259": 1.88, "Si147–H258": 1.64, "N259–H260": 1.02, "N259–H261": 1.02}, "broken_bonds_angstrom": {"Si117–Si147": 3.22}}], "r²SCAN": [{"eV_higher": 0.15, "net_spin_moment_mu_B": 0, "new_bonds_angstrom": {"Si5–N259": 1.9, "Si117–H258": 1.67, "Si128–N259": 1.89, "Si147–H258": 1.64, "N259–H260": 1.03, "N259–H261": 1.02}, "broken_bonds_angstrom": {"Si117–Si147": 3.25}}, {"eV_higher": 0.22, "net_spin_moment_mu_B": 0, "new_bonds_angstrom": {"Si5–H258": 1.56, "Si5–N259": 1.85, "Si120–H258": 1.82, "Si128–N259": 1.92, "N259–H260": 1.03, "N259–H261": 1.03}, "broken_bonds_angstrom": {"Si5–Si120": 3.29}}, {"eV_higher": 0.4, "net_spin_moment_mu_B": 0, "new_bonds_angstrom": {"Si5–N259": 1.87, "Si107–H258": 1.64, "Si120–H258": 1.6, "Si128–N259": 1.9, "N259–H260": 1.03, "N259–H261": 1.03}, "broken_bonds_angstrom": {"Si107–Si120": 3.13}}]}, "charge +1": {"HSE06": [{"eV_higher": 0.11, "net_spin_moment_mu_B": 1, "new_bonds_angstrom": {"Si5–N259": 1.89, "Si120–H258": 1.51, "Si128–N259": 1.88, "N259–H260": 1.02, "N259–H261": 1.02}, "broken_bonds_angstrom": {"Si5–Si120": 2.79}}], "r²SCAN": [{"eV_higher": 0.04, "net_spin_moment_mu_B": 1, "new_bonds_angstrom": {"Si5–N259": 1.9, "Si120–H258": 1.51, "Si128–N259": 1.89, "N259–H260": 1.02, "N259–H261": 1.02}, "broken_bonds_angstrom": {"Si5–Si120": 2.75}}, {"eV_higher": 0.1, "net_spin_moment_mu_B": 1, "new_bonds_angstrom": {"Si5–N259": 1.9, "Si117–H258": 1.52, "Si128–N259": 1.89, "N259–H260": 1.03, "N259–H261": 1.02}, "broken_bonds_angstrom": {"Si117–Si147": 3.47}}, {"eV_higher": 0.17, "net_spin_moment_mu_B": 1, "new_bonds_angstrom": {"Si5–H258": 1.49, "Si5–N259": 1.88, "Si128–N259": 1.91, "N259–H260": 1.03, "N259–H261": 1.03}, "broken_bonds_angstrom": {"Si5–Si111": 3.61}}, {"eV_higher": 0.24, "net_spin_moment_mu_B": 1, "new_bonds_angstrom": {"Si5–H258": 1.47, "Si5–N259": 1.85, "Si128–N259": 1.9, "N259–H260": 1.02, "N259–H261": 1.02}, "broken_bonds_angstrom": {"Si5–Si120": 3.31}}, {"eV_higher": 0.59, "net_spin_moment_mu_B": 1, "new_bonds_angstrom": {"Si5–N259": 1.91, "Si107–H258": 1.54, "Si128–N259": 1.88, "N259–H260": 1.02, "N259–H261": 1.02}, "broken_bonds_angstrom": {"Si96–Si107": 3.13}}, {"eV_higher": 0.63, "net_spin_moment_mu_B": 1, "new_bonds_angstrom": {"Si5–N259": 1.94, "Si107–H258": 1.74, "Si128–N259": 1.88, "N259–H260": 1.02, "N259–H261": 1.02}}]}, "charge 0": {"r²SCAN": [{"eV_higher": 0.04, "net_spin_moment_mu_B": 0, "new_bonds_angstrom": {"Si5–N259": 1.92, "Si120–H258": 1.54, "Si128–N259": 1.86, "N259–H260": 1.03, "N259–H261": 1.02}}, {"eV_higher": 0.12, "net_spin_moment_mu_B": 0, "new_bonds_angstrom": {"Si5–N259": 1.8, "Si128–H258": 1.48, "Si153–N259": 2.1, "N259–H260": 1.01, "N259–H261": 1.01}}, {"eV_higher": 0.24, "net_spin_moment_mu_B": 0, "new_bonds_angstrom": {"Si5–H258": 1.58, "Si5–N259": 1.94, "Si128–N259": 1.85, "N259–H260": 1.02, "N259–H261": 1.02}}, {"eV_higher": 0.64, "net_spin_moment_mu_B": 0, "new_bonds_angstrom": {"Si5–N259": 1.92, "Si117–H258": 1.55, "Si128–N259": 1.89, "N259–H260": 1.03, "N259–H261": 1.02}}, {"eV_higher": 0.75, "net_spin_moment_mu_B": 0, "new_bonds_angstrom": {"Si5–N259": 1.73, "Si128–H258": 1.49, "N259–H260": 1.02, "N259–H261": 1.01}}]}}, "charges_tried_and_not_held_with_the_passivant": {"r²SCAN": {"−1": "an electron lay in the stack's own empty states, wholly or in part", "−2": "an electron lay in the stack's own empty states, wholly or in part"}}, "run_times": ["r²SCAN relaxation in our DFT code, 13 runs (256 to 257 atoms): 65 to 368 s each on 16 vCPUs (AMD EPYC).", "search of the defect's forms with the learned potential PET-MAD, 4 runs (256 to 260 atoms): 298 to 663 s each on 16 vCPUs (AMD EPYC, Intel Xeon).", "r²SCAN single point with a search for lower states in our DFT code, 2 runs (256 to 257 atoms): 113 to 127 s each on 16 vCPUs (AMD EPYC).", "r²SCAN rough single points on the proposed forms in our DFT code, 8 runs (256 to 260 atoms): 35 to 151 s each on 16 vCPUs (AMD EPYC, AMD EPYC 9755, Intel Xeon 6975P-C).", "relaxations with a learned potential, and not DFT, 8 runs (256 to 260 atoms): 6 to 15 s each on one shared H100.", "HSE06 relaxation in our DFT code (257 atoms): 22 s on one H200.", "HSE06 single point with a search for lower states in our DFT code (257 atoms): 37 s on one H200.", "HSE06 relaxation in our DFT code (256 atoms): 215 s on 16 vCPUs (AMD EPYC).", "HSE06 single point with a search for lower states in our DFT code (256 atoms): 448 s on 32 vCPUs (AMD EPYC).", "HISS single point with a search for lower states in our DFT code (256 atoms): 455 s on 32 vCPUs (AMD EPYC).", "HISS single point with a search for lower states in our DFT code (257 atoms): 46 s on one H200.", "TASK single point with a search for lower states in our DFT code, 2 runs (256 to 257 atoms): 110 to 122 s each on 16 vCPUs (AMD EPYC).", "r²SCAN relaxation in our DFT code, 35 runs (257 to 260 atoms): 11 to 32 s each on one H100.", "r²SCAN single point with a search for lower states in our DFT code, 5 runs (260 atoms): 11 to 14 s each on one H100.", "HSE06 relaxation in our DFT code, 7 runs (260 atoms): 17 to 36 s each on one H100.", "HSE06 single point with a search for lower states in our DFT code, 3 runs (260 atoms): 34 to 38 s each on one H100.", "HISS single point with a search for lower states in our DFT code, 3 runs (260 atoms): 49 to 50 s each on one H100.", "TASK single point with a search for lower states in our DFT code, 3 runs (260 atoms): 11 to 14 s each on one H100.", "r²SCAN displacements of hydrogen in our DFT code (260 atoms): 825 s on 16 vCPUs (AMD EPYC 9755)."]}